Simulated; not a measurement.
{"material": "amorphous Mg₁O₀.₆₁N₀.₂₆ on monolayer WSe₂", "family": "amorphous insulators on monolayer channels", "design": {"channel": "WSe2", "host": "Mg", "guest": null, "share": 0.3, "nitrogen": 0.3}, "what": "one periodic stack of amorphous Mg₁O₀.₆₁N₀.₂₆ and monolayer WSe₂, with two interfaces", "formula": "Mg88W12H8N24O56Se24", "method": "A stack is periodic, with one perfect trigonal prismatic sheet of 12 formula units between the two faces of a film of the insulator. The film was melted and quenched alone by the learned potential PET-MAD, with every mass set to 25 u, and four hydrogens on each face, which extra anions balance (two H₂O in an oxide). Restraints kept it within 21 Å, the anions apart, and each hydrogen on an anion near its face. That potential, with D3's dispersion, laid the sheet on the film and set the stack's height. Then r²SCAN+rVV10 relaxed its atoms for up to about eight steps at Γ, and r²SCAN at one other k-point lined up the sheet and the film's middle by the potentials at their atoms. The insulator's edges are medians over 6 cells of the glass alone, which PET-MAD quenched and r²SCAN relaxed. They are from PBE0 with 1/ε∞ of exact exchange, in one snapshot of PET-MAD's zero-point and 300 K vibrations. The sheet is cut from the 2H crystal, as r²SCAN+rVV10 relaxes that. Its edges are the free sheet's in HSE06, each moved as spin–orbit coupling moves r²SCAN's. The code is our DFT code, but for the crystal, the spin–orbit shifts and the glass's ε∞, which are VASP's.", "check_against_measurements": {"summary": "This method failed its check, against 20 barriers for holes by photoemission on MoS₂ and WS₂ of one or more layers. A change of insulator was 1.31 eV off (root mean square), where 0.5 was allowed and predicting no change gives 1.28. The values were 1.0 eV off, and the worst, one each of TiO₂ and ZnO, 2.5 eV. Three changes of channel on silica were 0.95 eV off, against 0.57. Six conduction edges by internal photoemission were from 0.4 eV too low to 1.4 eV too high. These figures are from before hydrogen was tethered to the anions in the melt. The channel's gap, which the barrier for electrons subtracts, is unchecked, as are the density, the permittivity and the bonds.", "properties": {}}, "caveats": ["The barriers rest on the dipoles of the film's faces, which the potential and the assumed amount of hydrogen set, and the standard errors leave that out. The potential feels no long-range field, and nothing keeps a film unpolarised. So a stack's barriers are for the film's middle, between faces whose own can differ by 2 eV. An insulator that is grown on a sheet may meet it quite differently, and its screening of the sheet's gap isn't included.", "A stack has a gap if r²SCAN gives it over 0.3 eV at its one k-point. The others are averaged in, and the mean is unsound if they are the majority.", "By our own rule, a cell is partly crystallised if its cations' strongest Bragg peak is over half a perfect crystal's. Glassy ones have 0.15 to 0.4 of it, and some lie between.", "The hybrid's gaps of these glasses can miss those of real films by about 2 eV either way. Silica's is 9.9 eV against a measured 8.9 (Afanas'ev and Stesmans, 2000).", "The quick quench leaves defects in some films, such as molecules of water, or silicon with under four anions."], "this_stack": {"electron_barrier_ev": 1.256, "hole_barrier_ev": 0.236, "r2scan_gap_at_one_k_point_ev": 0.918}, "mean_of_all_stacks": {"electron_barrier_ev": 1.495, "hole_barrier_ev": -0.004, "percent_with_a_gap": 75.0}, "partly_crystallised": false, "strongest_bragg_peak_of_the_cations": 0.195, "closest_pair_across_without_hydrogen": {"atoms": "Se–Mg", "angstrom": 2.79}, "hydrogens_on_no_anion": 0, "oxygens_with_two_or_more_hydrogens": 0, "quench_ps": 15.3, "structure_from_learned_potential": {"lattice_angstrom": [[11.424, 0.0, 0.0], [-5.712, 9.894, 0.0], [0.0, 0.0, 26.624]], "sites_fractional": [["W", 0.158, 0.6388, 0.0552], ["Se", 0.8236, 0.3053, 0.9955], ["Se", 0.8253, 0.3081, 0.1174], ["W", 0.3237, 0.9716, 0.0568], ["Se", 0.991, 0.6403, 0.9931], ["Se", 0.9923, 0.6392, 0.1173], ["W", 0.1576, 0.1392, 0.0569], ["Se", 0.8255, 0.8075, 0.994], ["Se", 0.8221, 0.8029, 0.1186], ["W", 0.3217, 0.4703, 0.0545], ["Se", 0.9905, 0.1378, 0.9945], ["Se", 0.9905, 0.1389, 0.1198], ["W", 0.4871, 0.8041, 0.0556], ["Se", 0.1556, 0.4709, 0.9924], ["Se", 0.1591, 0.4734, 0.1184], ["W", 0.4907, 0.3058, 0.056], ["Se", 0.1584, 0.9734, 0.9943], ["Se", 0.1571, 0.9722, 0.1194], ["W", 0.6571, 0.6386, 0.0546], ["Se", 0.3229, 0.3027, 0.9931], ["Se", 0.325, 0.3076, 0.1185], ["W", 0.8239, 0.9715, 0.0572], ["Se", 0.4894, 0.6385, 0.992], ["Se", 0.488, 0.6376, 0.1154], ["W", 0.656, 0.1365, 0.0576], ["Se", 0.3235, 0.8073, 0.9929], ["Se", 0.3225, 0.804, 0.1189], ["W", 0.824, 0.4751, 0.0557], ["Se", 0.492, 0.1372, 0.995], ["Se", 0.4902, 0.1397, 0.1195], ["W", 0.9914, 0.8064, 0.0562], ["Se", 0.6569, 0.471, 0.9926], ["Se", 0.6573, 0.4745, 0.1176], ["W", 0.9932, 0.306, 0.0565], ["Se", 0.6557, 0.9699, 0.9959], ["Se", 0.6542, 0.9675, 0.1191], ["O", 0.9732, 0.6153, 0.6069], ["Mg", 0.1345, 0.9395, 0.3948], ["O", 0.4924, 0.6335, 0.3719], ["N", 0.2171, 0.1252, 0.6853], ["O", 0.6995, 0.3807, 0.2372], ["O", 0.0864, 0.2838, 0.7651], ["Mg", 0.6691, 0.9989, 0.7229], ["Mg", 0.7601, 0.1522, 0.3179], ["Mg", 0.5481, 0.1802, 0.2443], ["Mg", 0.3809, 0.3133, 0.5669], ["Mg", 0.5874, 0.2965, 0.6068], ["O", 0.9787, 0.9422, 0.7672], ["O", 0.8318, 0.8745, 0.8695], ["Mg", 0.6303, 0.5691, 0.6654], ["Mg", 0.2913, 0.8881, 0.4543], ["Mg", 0.5624, 0.6924, 0.7572], ["Mg", 0.9297, 0.4857, 0.6678], ["Mg", 0.0793, 0.291, 0.8421], ["Mg", 0.4428, 0.0685, 0.8014], ["N", 0.4781, 0.6414, 0.5174], ["O", 0.5338, 0.9787, 0.8311], ["Mg", 0.2786, 0.3378, 0.7825], ["O", 0.2855, 0.8648, 0.6374], ["O", 0.3219, 0.4179, 0.3082], ["O", 0.0859, 0.3513, 0.3571], ["Mg", 0.1547, 0.1558, 0.4557], ["N", 0.7832, 0.3225, 0.6217], ["O", 0.2791, 0.4589, 0.8395], ["Mg", 0.5661, 0.3303, 0.8495], ["O", 0.2985, 0.3886, 0.6159], ["Mg", 0.7501, 0.6825, 0.8429], ["N", 0.7561, 0.1044, 0.8956], ["Mg", 0.5932, 0.0238, 0.4254], ["Mg", 0.4889, 0.594, 0.2921], ["Mg", 0.5499, 0.4378, 0.7534], ["O", 0.5696, 0.1212, 0.7336], ["Mg", 0.0414, 0.2167, 0.5326], ["Mg", 0.802, 0.5763, 0.5655], ["Mg", 0.1747, 0.6747, 0.3956], ["O", 0.8362, 0.4613, 0.3525], ["Mg", 0.619, 0.9279, 0.2519], ["O", 0.0076, 0.4093, 0.8592], ["N", 0.5443, 0.3556, 0.6801], ["Mg", 0.8572, 0.9479, 0.4465], ["N", 0.8603, 0.3889, 0.7369], ["Mg", 0.7484, 0.2208, 0.7838], ["Mg", 0.9314, 0.4446, 0.5683], ["O", 0.7144, 0.8839, 0.57], ["O", 0.486, 0.7691, 0.2863], ["O", 0.2756, 0.9125, 0.2864], ["O", 0.0231, 0.7674, 0.7024], ["O", 0.6805, 0.5783, 0.3107], ["Mg", 0.3551, 0.4513, 0.4741], ["O", 0.7851, 0.0689, 0.7814], ["Mg", 0.6235, 0.8331, 0.3498], ["Mg", 0.3161, 0.6827, 0.5112], ["Mg", 0.917, 0.1126, 0.2542], ["Mg", 0.4418, 0.101, 0.5042], ["O", 0.5979, 0.1745, 0.3204], ["Mg", 0.8509, 0.6513, 0.3519], ["N", 0.4228, 0.8988, 0.5133], ["Mg", 0.0602, 0.4318, 0.741], ["Mg", 0.5924, 0.5313, 0.3825], ["Mg", 0.1415, 0.9607, 0.7323], ["Mg", 0.2892, 0.1455, 0.8548], ["O", 0.0033, 0.8352, 0.3382], ["O", 0.1415, 0.6377, 0.3238], ["N", 0.5483, 0.5688, 0.2212], ["O", 0.2716, 0.3155, 0.4142], ["Mg", 0.6949, 0.9499, 0.8405], ["O", 0.5936, 0.4407, 0.5616], ["Mg", 0.8078, 0.2972, 0.2209], ["Mg", 0.0892, 0.7633, 0.2918], ["Mg", 0.9375, 0.9649, 0.3261], ["O", 0.6898, 0.6333, 0.7388], ["Mg", 0.7993, 0.1483, 0.6271], ["O", 0.0553, 0.95, 0.597], ["O", 0.1133, 0.6058, 0.7833], ["N", 0.2855, 0.9066, 0.7586], ["O", 0.9939, 0.2119, 0.603], ["N", 0.0845, 0.1242, 0.2839], ["Mg", 0.3668, 0.6154, 0.689], ["N", 0.5945, 0.2164, 0.4569], ["Mg", 0.5659, 0.0744, 0.893], ["Mg", 0.2792, 0.4743, 0.3769], ["Mg", 0.4124, 0.8199, 0.7937], ["O", 0.587, 0.9993, 0.6392], ["O", 0.7356, 0.3319, 0.8391], ["Mg", 0.4393, 0.9663, 0.5882], ["Mg", 0.797, 0.2863, 0.472], ["Mg", 0.6439, 0.6682, 0.4664], ["Mg", 0.1326, 0.3301, 0.2824], ["O", 0.1308, 0.1605, 0.8528], ["O", 0.9934, 0.0319, 0.5039], ["Mg", 0.0114, 0.9731, 0.8387], ["O", 0.0051, 0.0675, 0.3993], ["Mg", 0.1606, 0.2016, 0.3556], ["N", 0.2496, 0.5814, 0.4405], ["Mg", 0.9603, 0.2275, 0.4059], ["Mg", 0.9069, 0.6601, 0.4638], ["Mg", 0.6779, 0.3969, 0.3084], ["O", 0.5958, 0.51, 0.8553], ["Mg", 0.9459, 0.0927, 0.7475], ["Mg", 0.3466, 0.3341, 0.6762], ["Mg", 0.8401, 0.3037, 0.8896], ["Mg", 0.9895, 0.4441, 0.3234], ["O", 0.2353, 0.2723, 0.5179], ["N", 0.3903, 0.1329, 0.5757], ["N", 0.937, 0.6943, 0.2367], ["Mg", 0.169, 0.6707, 0.612], ["Mg", 0.4265, 0.9299, 0.6947], ["N", 0.4938, 0.8041, 0.7236], ["Mg", 0.8847, 0.8901, 0.5542], ["N", 0.6554, 0.8755, 0.439], ["N", 0.3973, 0.879, 0.3863], ["Mg", 0.1308, 0.3999, 0.6217], ["Mg", 0.9028, 0.4975, 0.8043], ["Mg", 0.3681, 0.5582, 0.5811], ["O", 0.9688, 0.2805, 0.478], ["Mg", 0.3981, 0.2976, 0.31], ["O", 0.4513, 0.1469, 0.8768], ["Mg", 0.4446, 0.7366, 0.422], ["N", 0.1652, 0.5339, 0.5586], ["Mg", 0.966, 0.7695, 0.6351], ["Mg", 0.6337, 0.6733, 0.5692], ["Mg", 0.2206, 0.0568, 0.2745], ["Mg", 0.1635, 0.7176, 0.7199], ["N", 0.4138, 0.2561, 0.7906], ["O", 0.776, 0.67, 0.4147], ["Mg", 0.464, 0.5654, 0.8592], ["O", 0.9152, 0.6797, 0.8158], ["Mg", 0.1822, 0.0482, 0.5329], ["Mg", 0.5875, 0.8617, 0.5147], ["Mg", 0.6389, 0.8563, 0.6389], ["N", 0.9414, 0.3006, 0.2675], ["Mg", 0.6888, 0.2951, 0.6948], ["N", 0.2626, 0.0543, 0.4617], ["O", 0.53, 0.4605, 0.4538], ["Mg", 0.4054, 0.0385, 0.3402], ["Mg", 0.2471, 0.0215, 0.6292], ["O", 0.0944, 0.7641, 0.4331], ["O", 0.5372, 0.3457, 0.3621], ["O", 0.2807, 0.1145, 0.3535], ["O", 0.2777, 0.7463, 0.856], ["O", 0.7758, 0.1844, 0.3953], ["Mg", 0.1359, 0.7798, 0.8175], ["O", 0.6633, 0.1031, 0.2266], ["N", 0.8611, 0.4789, 0.5016], ["Mg", 0.3354, 0.7845, 0.3117], ["Mg", 0.0795, 0.4799, 0.4844], ["O", 0.7753, 0.6888, 0.6191], ["Mg", 0.6404, 0.4021, 0.491], ["O", 0.8367, 0.0288, 0.6786], ["Mg", 0.4107, 0.1758, 0.7209], ["Mg", 0.1806, 0.5553, 0.8429], ["Mg", 0.6727, 0.2852, 0.3861], ["O", 0.3949, 0.1982, 0.2529], ["Mg", 0.0338, 0.0879, 0.6443], ["O", 0.5764, 0.7406, 0.8276], ["N", 0.154, 0.5497, 0.6755], ["Mg", 0.4087, 0.2451, 0.4189], ["O", 0.5153, 0.6528, 0.6335], ["O", 0.1561, 0.9328, 0.8613], ["N", 0.7698, 0.9755, 0.3031], ["O", 0.4017, 0.486, 0.7314], ["Mg", 0.8849, 0.7439, 0.75], ["Mg", 0.7234, 0.5685, 0.2372], ["O", 0.8009, 0.7147, 0.5165], ["H", 0.5529, 0.6426, 0.1988], ["H", 0.9549, 0.7842, 0.2217], ["H", 0.9668, 0.6545, 0.2085], ["H", 0.48, 0.4818, 0.2038], ["H", 0.1557, 0.9157, 0.8967], ["H", 0.8319, 0.8832, 0.9055], ["H", 0.324, 0.7946, 0.8857], ["H", 0.8053, 0.0906, 0.9246]]}, "structure_after_r2scan": {"lattice_angstrom": [[11.424, 0.0, 0.0], [-5.712, 9.894, 0.0], [0.0, 0.0, 26.624]], "sites_fractional": [["W", 0.1148, 0.5809, 0.0565], ["Se", 0.781, 0.2518, 0.9964], ["Se", 0.7832, 0.2519, 0.1192], ["W", 0.2811, 0.9149, 0.0577], ["Se", 0.9478, 0.5827, 0.994], ["Se", 0.9491, 0.582, 0.1193], ["W", 0.1158, 0.0828, 0.0573], ["Se", 0.7812, 0.7487, 0.9945], ["Se", 0.78, 0.7472, 0.1195], ["W", 0.2795, 0.4134, 0.0558], ["Se", 0.9488, 0.0824, 0.995], ["Se", 0.9482, 0.0828, 0.1203], ["W", 0.4471, 0.7489, 0.057], ["Se", 0.1142, 0.4149, 0.9932], ["Se", 0.1166, 0.416, 0.12], ["W", 0.4487, 0.2491, 0.057], ["Se", 0.1153, 0.916, 0.9947], ["Se", 0.1152, 0.9166, 0.1201], ["W", 0.6134, 0.5808, 0.0562], ["Se", 0.2818, 0.247, 0.9935], ["Se", 0.2822, 0.2496, 0.12], ["W", 0.7801, 0.9152, 0.0575], ["Se", 0.4472, 0.5825, 0.9932], ["Se", 0.4449, 0.58, 0.1178], ["W", 0.6145, 0.0806, 0.0585], ["Se", 0.2809, 0.7492, 0.9942], ["Se", 0.2803, 0.7474, 0.1202], ["W", 0.78, 0.4186, 0.0574], ["Se", 0.4491, 0.0804, 0.9955], ["Se", 0.4481, 0.0824, 0.1208], ["W", 0.9486, 0.7495, 0.0571], ["Se", 0.6138, 0.4148, 0.9934], ["Se", 0.6127, 0.4162, 0.1202], ["W", 0.9505, 0.251, 0.0572], ["Se", 0.6135, 0.9152, 0.9949], ["Se", 0.6133, 0.9135, 0.121], ["O", 0.9783, 0.6233, 0.6068], ["Mg", 0.1508, 0.9587, 0.3934], ["O", 0.5131, 0.6581, 0.3644], ["N", 0.2208, 0.1328, 0.6864], ["O", 0.7217, 0.4045, 0.2379], ["O", 0.0896, 0.291, 0.7698], ["Mg", 0.6687, 0.0051, 0.7232], ["Mg", 0.7711, 0.1611, 0.3188], ["Mg", 0.5626, 0.1995, 0.2456], ["Mg", 0.3872, 0.3239, 0.5659], ["Mg", 0.5926, 0.3045, 0.6045], ["O", 0.9845, 0.9551, 0.7709], ["O", 0.841, 0.8859, 0.8752], ["Mg", 0.6321, 0.5773, 0.664], ["Mg", 0.3004, 0.9008, 0.4537], ["Mg", 0.5645, 0.6972, 0.7582], ["Mg", 0.9326, 0.4883, 0.6659], ["Mg", 0.0982, 0.2996, 0.8476], ["Mg", 0.446, 0.0741, 0.8022], ["N", 0.4904, 0.6545, 0.5175], ["O", 0.5237, 0.9711, 0.8338], ["Mg", 0.2878, 0.3545, 0.7805], ["O", 0.2895, 0.8736, 0.6361], ["O", 0.3289, 0.4316, 0.3071], ["O", 0.0918, 0.3539, 0.3577], ["Mg", 0.1693, 0.1706, 0.4547], ["N", 0.7884, 0.3287, 0.6195], ["O", 0.2897, 0.471, 0.8393], ["Mg", 0.5764, 0.3437, 0.8521], ["O", 0.3054, 0.3995, 0.6148], ["Mg", 0.7522, 0.6926, 0.8509], ["N", 0.7448, 0.0969, 0.8995], ["Mg", 0.6025, 0.0353, 0.4245], ["Mg", 0.4797, 0.6156, 0.2881], ["Mg", 0.555, 0.4433, 0.7496], ["O", 0.5713, 0.1292, 0.7356], ["Mg", 0.0488, 0.225, 0.5313], ["Mg", 0.8064, 0.5856, 0.5651], ["Mg", 0.19, 0.694, 0.3927], ["O", 0.8543, 0.4732, 0.358], ["Mg", 0.6234, 0.94, 0.252], ["O", 0.0242, 0.4057, 0.8737], ["N", 0.547, 0.3607, 0.6783], ["Mg", 0.8742, 0.9333, 0.4434], ["N", 0.8607, 0.3952, 0.735], ["Mg", 0.7506, 0.231, 0.7816], ["Mg", 0.9377, 0.4557, 0.5656], ["O", 0.7245, 0.9008, 0.5704], ["O", 0.4696, 0.7739, 0.2693], ["O", 0.2904, 0.9315, 0.2823], ["O", 0.0214, 0.7766, 0.7043], ["O", 0.7296, 0.6098, 0.3138], ["Mg", 0.3736, 0.4669, 0.4726], ["O", 0.7824, 0.0759, 0.7829], ["Mg", 0.6717, 0.848, 0.3583], ["Mg", 0.3316, 0.697, 0.5086], ["Mg", 0.9249, 0.1212, 0.2532], ["Mg", 0.4515, 0.1155, 0.5024], ["O", 0.6094, 0.1853, 0.3194], ["Mg", 0.8868, 0.6749, 0.3588], ["N", 0.4348, 0.9133, 0.5116], ["Mg", 0.0603, 0.4364, 0.7421], ["Mg", 0.6135, 0.5563, 0.3778], ["Mg", 0.1428, 0.9677, 0.7333], ["Mg", 0.2985, 0.1587, 0.8567], ["O", 0.0279, 0.854, 0.3363], ["O", 0.1482, 0.6512, 0.3211], ["N", 0.5702, 0.5839, 0.2246], ["O", 0.2885, 0.3298, 0.4128], ["Mg", 0.6921, 0.9509, 0.8411], ["O", 0.5983, 0.4486, 0.5595], ["Mg", 0.8191, 0.3102, 0.2217], ["Mg", 0.1034, 0.7819, 0.287], ["Mg", 0.9558, 0.9757, 0.3228], ["O", 0.6909, 0.6388, 0.7366], ["Mg", 0.8041, 0.1544, 0.6253], ["O", 0.0601, 0.9583, 0.5978], ["O", 0.1043, 0.6049, 0.7866], ["N", 0.2844, 0.9097, 0.7594], ["O", 0.0009, 0.2186, 0.6024], ["N", 0.0967, 0.136, 0.2809], ["Mg", 0.3703, 0.6237, 0.6885], ["N", 0.6019, 0.2324, 0.4542], ["Mg", 0.559, 0.0699, 0.895], ["Mg", 0.2832, 0.4816, 0.3766], ["Mg", 0.4012, 0.8232, 0.7918], ["O", 0.5896, 0.0069, 0.6409], ["O", 0.7465, 0.3431, 0.8384], ["Mg", 0.4453, 0.9771, 0.5872], ["Mg", 0.8078, 0.303, 0.4692], ["Mg", 0.6541, 0.6863, 0.4669], ["Mg", 0.1405, 0.3386, 0.2811], ["O", 0.1356, 0.1632, 0.8638], ["O", 0.0061, 0.0414, 0.5025], ["Mg", 0.0179, 0.9811, 0.8431], ["O", 0.0209, 0.0742, 0.3976], ["Mg", 0.1746, 0.2147, 0.3539], ["N", 0.2649, 0.5961, 0.4374], ["Mg", 0.9645, 0.2256, 0.4064], ["Mg", 0.9212, 0.6794, 0.4667], ["Mg", 0.7081, 0.4264, 0.3092], ["O", 0.6066, 0.5184, 0.8717], ["Mg", 0.9465, 0.101, 0.7504], ["Mg", 0.3502, 0.3401, 0.6742], ["Mg", 0.8419, 0.2981, 0.8876], ["Mg", 0.0021, 0.4544, 0.3252], ["O", 0.2457, 0.2882, 0.5161], ["N", 0.3945, 0.1418, 0.5748], ["N", 0.9603, 0.7363, 0.2302], ["Mg", 0.1744, 0.6798, 0.6117], ["Mg", 0.425, 0.9327, 0.6942], ["N", 0.4936, 0.8093, 0.7257], ["Mg", 0.8947, 0.9065, 0.5541], ["N", 0.6691, 0.8871, 0.4377], ["N", 0.3996, 0.8897, 0.3843], ["Mg", 0.1367, 0.4089, 0.62], ["Mg", 0.8949, 0.5105, 0.7996], ["Mg", 0.3754, 0.5697, 0.5798], ["O", 0.978, 0.2931, 0.4773], ["Mg", 0.4163, 0.3197, 0.3065], ["O", 0.461, 0.1593, 0.8792], ["Mg", 0.4555, 0.753, 0.4153], ["N", 0.1755, 0.5469, 0.5573], ["Mg", 0.9689, 0.7761, 0.6358], ["Mg", 0.6427, 0.6881, 0.5691], ["Mg", 0.2387, 0.0766, 0.2713], ["Mg", 0.1567, 0.7197, 0.7211], ["N", 0.4217, 0.2707, 0.7922], ["O", 0.8088, 0.7262, 0.4156], ["Mg", 0.4727, 0.5691, 0.8618], ["O", 0.912, 0.6898, 0.8172], ["Mg", 0.1908, 0.0555, 0.5314], ["Mg", 0.6003, 0.8767, 0.5133], ["Mg", 0.645, 0.8669, 0.6386], ["N", 0.9496, 0.3091, 0.2683], ["Mg", 0.6897, 0.2985, 0.6923], ["N", 0.2732, 0.0662, 0.4596], ["O", 0.5548, 0.4899, 0.4491], ["Mg", 0.4162, 0.0493, 0.3384], ["Mg", 0.2513, 0.0306, 0.629], ["O", 0.1015, 0.7745, 0.4313], ["O", 0.5561, 0.3687, 0.3582], ["O", 0.3, 0.1345, 0.3505], ["O", 0.2745, 0.7485, 0.8567], ["O", 0.7834, 0.1929, 0.3951], ["Mg", 0.1348, 0.7846, 0.8191], ["O", 0.6706, 0.1161, 0.2241], ["N", 0.8653, 0.4934, 0.5008], ["Mg", 0.3427, 0.7985, 0.3068], ["Mg", 0.0961, 0.4911, 0.4822], ["O", 0.7788, 0.6955, 0.6192], ["Mg", 0.6494, 0.4168, 0.4888], ["O", 0.8407, 0.0376, 0.6799], ["Mg", 0.4131, 0.1838, 0.7217], ["Mg", 0.1785, 0.5573, 0.8461], ["Mg", 0.6826, 0.2964, 0.3842], ["O", 0.4102, 0.2215, 0.2482], ["Mg", 0.037, 0.0951, 0.6456], ["O", 0.5971, 0.7408, 0.8291], ["N", 0.1558, 0.5565, 0.6762], ["Mg", 0.4227, 0.2573, 0.4143], ["O", 0.5204, 0.6649, 0.6331], ["O", 0.1667, 0.9418, 0.8615], ["N", 0.779, 0.982, 0.3025], ["O", 0.4066, 0.4938, 0.7295], ["Mg", 0.8827, 0.7572, 0.7519], ["Mg", 0.7533, 0.6006, 0.2404], ["O", 0.8104, 0.7303, 0.5173], ["H", 0.5593, 0.6474, 0.201], ["H", 0.9706, 0.8297, 0.2246], ["H", 0.9943, 0.7182, 0.1975], ["H", 0.5082, 0.4896, 0.2104], ["H", 0.1685, 0.9253, 0.8969], ["H", 0.8415, 0.9107, 0.9097], ["H", 0.3366, 0.8087, 0.8813], ["H", 0.8012, 0.0862, 0.9267]]}, "definitions": "The barrier for holes is the channel's valence edge less the insulator's, and that for electrons is the insulator's conduction edge less the channel's. By our own rule, the glass's valence edge passes over one filled level for every 20 anions, which in oxides usually puts it 0.2 to 0.7 eV under the highest, and with nitrogen can put it further. Its conduction edge passes over up to as many empty levels that are spread over fewer than ten atoms.", "run_times": ["r²SCAN and HSE06 on the channel in our DFT code, 2 runs (3 to 12 atoms): 24 to 45 s each on 16 vCPUs (AMD EPYC, Intel Xeon).", "melt, quench and vibrations of the glass with PET-MAD, 6 runs (140 atoms): 3,152 to 3,461 s each on 4 vCPUs (AMD EPYC).", "r²SCAN relaxation of the glass in our DFT code, 6 runs (140 atoms): 93 to 361 s each on 16 vCPUs (AMD EPYC).", "levels of the glass in our DFT code, once with HSE06 and twice with dielectric-dependent PBE0, 6 runs (140 atoms): 344 to 725 s each on 16 vCPUs (AMD EPYC, Intel Xeon).", "melt and quench of the film with PET-MAD, 16 runs (176 atoms): 1,293 to 3,544 s each on 4 vCPUs (AMD EPYC, Intel Xeon).", "relaxation of the sheet on the film with PET-MAD and D3, 16 runs (212 atoms): 464 to 1,231 s each on 4 vCPUs (AMD EPYC, Intel Xeon).", "r²SCAN+rVV10 relaxation of the stack in our DFT code, 16 runs (212 atoms): 99 to 237 s each on 16 vCPUs (AMD EPYC, Intel Xeon)."]}